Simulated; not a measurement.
{"formula": "Mn2NiGaC", "space_group": "P4/mmm", "property": "relaxed structure and formation energy", "method": {"name": "r²SCAN", "program": "dft", "known_error": "On magnetic metals in our tests, it missed measured formation enthalpies by 0.08 eV per atom and volumes by 2% on average. Its competing phases and elements may have used any of our builds. Put on one zero, their energies agreed within 0.13 meV per atom in nine of ten, but about one magnetic run in fifty ended in another state."}, "notes": ["A learned potential took the relaxation's first steps, and DFT finished it. No distortion of lower symmetry was looked for, except any that an order of spins or orbitals brings, so the crystal may be unstable against one.", "The hull is built from a list of measured and predicted phases of these elements, in the same method. Most of those were relaxed by a learned potential and then loosely by DFT, which in a few left the potential's cell as it was.", "In our tests the cohesive energies of 22 transition metals missed by 0.4 eV per atom on average, and a compound carries its elements' errors in proportion.", "The states at the Fermi level are averaged over about 0.1 eV.", "Our list of phases has no other structure of this formula, so none was compared.", "r²SCAN can give a metal moments that are too large, or that the real one lacks, and can choose the wrong order."], "structure": {"cell": {"a": 3.927, "c": 3.778}, "sites": [["Mn", "2e", 0, 0.5, 0.5], ["Ni", "1a", 0, 0, 0], ["Ga", "1c", 0.5, 0.5, 0], ["C", "1b", 0, 0, 0.5]], "relaxed_in": "r²SCAN", "before_relaxation": {"source": "a calculated one from the Alexandria database", "space_group": "P4/mmm", "cell": {"a": 3.815, "c": 3.826}, "sites": [["Mn", "2e", 0, 0.5, 0.5], ["Ni", "1a", 0, 0, 0], ["Ga", "1c", 0.5, 0.5, 0], ["C", "1b", 0, 0, 0.5]]}}, "values": {"formation_energy_eV_per_atom": -0.13, "energy_above_hull_meV_per_atom": 114, "cohesive_energy_eV_per_atom": 4.44, "band_gap_eV": 0.0, "states_at_fermi_level_per_eV_per_atom": 0.42, "unenhanced_sommerfeld_coefficient_mJ_per_K2_per_mol_of_atoms": 0.99, "density_g_per_cm3": 7.14, "volume_Å3_per_atom": 11.65, "magnetic_order": "antiferromagnetic", "kind_of_order_is_decided_in_this_method": true, "net_moment_μB_per_formula_unit": 0.0, "dimensions_of_bonding": 3, "is_polar": false, "nearest_neighbours_Å": {"Ni–C": 1.89, "Mn–C": 1.96, "Mn–Ga": 2.72}, "neighbours": {"Mn": "2 C at 1.96 Å (180° apart), 4 Ni at 2.72 Å, 4 Ga at 2.72 Å and 4 Mn at 2.78 Å", "Ni": "2 C at 1.89 Å (180° apart), 8 Mn at 2.72 Å and 4 Ga at 2.78 Å", "Ga": "8 Mn at 2.72 Å and 4 Ni at 2.78 Å [cuboctahedron]", "C": "2 Ni at 1.89 Å and 4 Mn at 1.96 Å [CNi₂Mn₄ octahedron]"}, "shortest_distances_of_other_pairs_Å": {"Ni–Ni": 3.78, "Ga–Ga": 3.78}, "lowest_mixture_of_other_formulas": [{"formula": "MnNiGa", "space_group": "P6_3/mmc", "share_of_atoms": 0.6, "formation_energy_eV_per_atom": -0.367, "structure_is_from": "the Materials Project"}, {"formula": "Mn2C", "space_group": "Pnnm", "share_of_atoms": 0.3, "formation_energy_eV_per_atom": -0.077, "structure_is_by_analogy": true}, {"formula": "C", "share_of_atoms": 0.1}], "energy_above_that_mixture_meV_per_atom": 114}, "notes_on_the_results": {"notes": ["The formation energy is relative to antiferromagnetic δ-Mn (lower in r²SCAN than its usual form), ferromagnetic fcc Ni, α-Ga and graphite."]}, "run_times": {"relaxation_and_ground_state": ["The learned potential PET-OMat, first guess at the structure, which DFT may not use (5 atoms): 7 s on 4 vCPUs (Intel Xeon).", "r²SCAN single point, 11 runs: from 7 s (5 atoms, 150 k-points, spin-polarised) to 25 s (10 atoms, 350 k-points, spin-polarised, light settings) on 4 vCPUs (Intel Xeon), summing to 2.9 min.", "r²SCAN single point, 5 runs (spin-polarised): from 8 s (20 atoms, 192 k-points, light settings) to 50 s (20 atoms, 500 k-points) on 16 vCPUs, summing to 93 s.", "r²SCAN relaxation (5 atoms, 686 k-points, spin-polarised, 9 steps): 25 s on 4 vCPUs (Intel Xeon).", "r²SCAN relaxation, 4 runs (spin-polarised): from 11 s (10 atoms, 300 k-points, 5 steps) to 28 s (10 atoms, 1,000 k-points, 4 steps) on 16 vCPUs (Intel Xeon), summing to 73 s.", "r²SCAN single point with band energies (20 atoms, 500 k-points, bands at 94 k-points, spin-polarised): 25 s on 16 vCPUs (AMD EPYC).", "Together these used 65 vCPU-minutes."]}}